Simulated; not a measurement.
{"formula": "Y3Bi2Sb", "space_group": "P-3m1", "property": "band gap", "method": {"name": "HSE06, without phonons or spin–orbit coupling, but for the values that name the coupling", "program": "dft", "known_error": "In our tests HSE06 closed several narrow gaps, of up to 0.3 eV, and an optical one of 0.75 eV. A zero can also be false where the real crystal has a lower symmetry."}, "structure": {"cell": {"a": 4.419, "c": 10.85}, "sites": [["Y", "1a", 0, 0, 0], ["Y", "2d", "1/3", "2/3", 0.3378], ["Bi", "2d", "1/3", "2/3", 0.8316], ["Sb", "1b", 0, 0, 0.5]], "relaxed_in": "r²SCAN+rVV10", "starting_structure": "a calculated one from the Open Quantum Materials Database"}, "values": {"band_gap_eV": 0.0, "band_gap_with_spin_orbit_eV": 0.0}, "ground_state": {"method": "r²SCAN+rVV10", "program": "dft", "energy_above_hull_meV_per_atom": 1, "band_gap_eV": 0.0, "band_gap_with_spin_orbit_eV": 0.0, "magnetic_order": "none"}, "notes_on_the_results": {"notes": ["When HSE06 is made self-consistent with spin–orbit coupling, there is still no gap.", "The remaining notes are on the crystal's structure and ground state.", "Spin–orbit coupling takes the ground state's density of states at the Fermi level from 0.12 to 0.14 per eV per atom."]}, "run_times": {"this_property": ["HSE06 single point with band energies (6 atoms, 72 k-points, bands at 2 k-points): 21 s on 16 vCPUs (AMD EPYC).", "r²SCAN+SOC single point with band energies (6 atoms, 144 k-points, with a search for the band edges over many further k-points): 8 s on 16 vCPUs (AMD EPYC).", "HSE06+SOC single point (6 atoms, 72 k-points): 72 s on 16 vCPUs (AMD EPYC).", "r²SCAN single point, 2 runs (6 atoms): 8 s (75 k-points) and 12 s (605 k-points) on 4 vCPUs.", "r²SCAN single point with band energies (6 atoms, 243 k-points, bands at 139 k-points): 25 s on 4 vCPUs (Intel Xeon).", "Together these used 30 vCPU-minutes."]}}